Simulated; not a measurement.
{"formula": "Sn2TeS3", "space_group": "C2/m", "property": "band gap under pressure", "method": {"name": "r²SCAN+rVV10, from cells of slightly less and more volume with the shape and atoms relaxed, at 0 K", "program": "dft", "known_error": "In our tests of r²SCAN on nine mostly stiff crystals without moments, the gap's dE/d ln V was on average 1.0 eV from the measured one and its dE/dP 7 meV per GPa, though a soft crystal's error per GPa can be many times that."}, "notes": ["Its molecules, chains or layers are only weakly bound to one another, so the modulus, and any slope per GPa, is rough.", "The slopes leave out spin–orbit coupling, which can change them.", "The remaining notes are on the crystal's structure and ground state.", "Without spin–orbit coupling, a narrow gap in r²SCAN+rVV10 of a compound of Sb, Te, Hg or Tl can be too wide as well as too narrow."], "caution": "Some of these results are doubtful; see the notes after them.", "values": {"gap_slope_with_pressure_meV_per_GPa": -63.1, "gap_slope_with_log_volume_eV": 1.44, "least_direct_gap_slope_with_log_volume_eV": 0.4, "hydrostatic_bulk_modulus_GPa": 22.8}, "structure": {"cell": {"a": 12.514, "b": 7.539, "c": 9.026, "beta": 133.59}, "sites": [["Sn", "4g", 0, 0.2456, 0], ["Sn", "4i", 0.2509, 0, 0.4963], ["Te", "4i", 0.4339, 0, 0.1658], ["S", "4i", 0.0287, 0, 0.8306], ["S", "8j", 0.2196, 0.2469, 0.6673]], "relaxed_in": "r²SCAN+rVV10", "starting_structure": "a calculated one from the Open Quantum Materials Database"}, "ground_state": {"method": "r²SCAN+rVV10", "program": "dft", "energy_above_hull_meV_per_atom": 40, "band_gap_eV": 0.67, "band_gap_with_spin_orbit_eV": 0.66, "magnetic_order": "none"}, "notes_on_the_results": {"notes": ["With 2% less and more volume (steps of 0.02 in ln V), and the shape and atoms relaxed, the pressure changes by +0.51 and −0.40 GPa, which is a bulk modulus of 22.8 GPa. Each 1% of volume changes a by 0.83%, b by 0.09% and c by 0.45%, and the angles too.", "The r²SCAN+rVV10 gap changes by −29 meV when squeezed and by +29 meV when stretched, so dE/d ln V is 1.44 eV and dE/dP is −63.1 meV per GPa.", "The least direct gap changes by −6 meV when squeezed and by +10 meV when stretched, so its dE/d ln V is 0.40 eV and its dE/dP is −17.5 meV per GPa.", "A slope of under 1 eV in the volume is within the method's error, so even its sign is unsure.", "The remaining notes are on the crystal's structure and ground state.", "The crystal's relaxation moved far from the starting structure.", "The crystal's relaxation began in space group P-1 with 12 atoms in the primitive cell, and ended within 0.03 Å of the higher symmetry of space group C2/m."]}, "run_times": {"this_property": ["r²SCAN+rVV10 relaxation in a fixed cell, 11 runs (12 atoms, 5×5×5 k-mesh): from 17 s (3 steps) to 32 s (4 steps) on 16 vCPUs (AMD EPYC), summing to 4.4 min.", "r²SCAN+rVV10 single point with band energies, 3 runs (12 atoms, 80 k-points, bands at 40 k-points): 11 to 15 s each on 16 vCPUs (AMD EPYC), summing to 37 s.", "Together these used 80 vCPU-minutes."]}}